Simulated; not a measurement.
{"formula": "CaY2Po4", "space_group": "P2/m", "property": "relaxed structure and formation energy", "method": {"name": "r²SCAN+rVV10", "program": "our DFT code", "known_error": "On compounds with a large volume per atom in our tests, it missed measured formation enthalpies by 0.06 eV per atom and volumes by 1.7% on average."}, "notes": ["A learned potential took the relaxation's first steps, and DFT finished it. No distortion of lower symmetry was looked for, except any that an order of spins or orbitals brings, so the crystal may be unstable against one.", "The hull is built from a list of measured and predicted phases of these elements, in the same method. Most of those were relaxed by a learned potential and then loosely by DFT, which in a few left the potential's cell as it was.", "In our tests the cohesive energies of 22 transition metals missed by 0.4 eV per atom on average, and a compound carries its elements' errors in proportion.", "Without spin–orbit coupling, which lowers free atoms of Tl, Pb, Bi and Po, the cohesive energy is too high.", "The density takes Po's mass number as 209.", "A label such as Y1 counts that element's sites, in the structure's order.", "Nearly all the compounds of Po from which the hull is built are copies of like elements' compounds, so a missing competing phase is likelier than usual.", "Polonium has no stable isotope, so this crystal is radioactive.", "Without spin–orbit coupling, the gap in r²SCAN+rVV10 of a compound of Pb, Bi or Po can be far wider than the real one, as it is in PbTe and Bi₂Te₃.", "With spin–orbit coupling a gap in r²SCAN+rVV10 is usually too narrow, so it needn't be nearer the real one than the gap without."], "caution": "Some of these results are doubtful; see the notes after them.", "values": {"formation_energy_eV_per_atom": -1.42, "energy_above_hull_meV_per_atom": 14, "cohesive_energy_eV_per_atom": 4.37, "band_gap_eV": 0.67, "gap_is_direct": true, "least_direct_gap_eV": 0.67, "density_g_per_cm3": 6.87, "volume_Å3_per_atom": 36.38, "magnetic_order": "none", "formation_energy_with_spin_orbit_eV_per_atom": -1.3, "band_gap_with_spin_orbit_eV": 0.0, "states_at_fermi_level_with_spin_orbit_per_eV_per_atom": 0.01, "dimensions_of_bonding": 3, "is_polar": false, "nearest_neighbours_Å": {"Y–Po": 3.1, "Ca–Po": 3.17}, "neighbours": {"Ca": "6 Po (2 at 3.17 and 4 at 3.22 Å) [octahedron]", "Y1": "6 Po (4 at 3.18 and 2 at 3.21 Å) [octahedron]", "Y2": "6 Po (2 at 3.10 and 4 at 3.16 Å) [octahedron]", "Po1": "3 Y (1 at 3.10 and 2 at 3.18 Å) and 1 Ca at 3.17 Å", "Po2": "3 Y (2 at 3.16 and 1 at 3.21 Å) and 2 Ca at 3.22 Å"}, "lowest_mixture_of_other_formulas": [{"formula": "Y2Po3", "space_group": "Fddd", "share_of_atoms": 0.714, "formation_energy_eV_per_atom": -1.355, "structure_is_by_analogy": true}, {"formula": "CaPo", "space_group": "Fm-3m", "share_of_atoms": 0.286, "formation_energy_eV_per_atom": -1.632, "structure_is_by_analogy": true}], "energy_above_that_mixture_meV_per_atom": 14}, "structure": {"cell": {"a": 7.663, "b": 4.473, "c": 7.813, "beta": 108.04}, "sites": [["Ca", "1a", 0, 0, 0], ["Y", "1f", 0, 0.5, 0.5], ["Y", "1g", 0.5, 0, 0.5], ["Po", "2m", 0.2513, 0, 0.7457], ["Po", "2n", 0.2622, 0.5, 0.2487]], "relaxed_in": "r²SCAN+rVV10", "before_relaxation": {"source": "a guess, made by putting other elements into another crystal's structure, with its cell estimated from like compounds, by learned potentials and a fit to DFT's volumes", "space_group": "P2/m", "cell": {"a": 7.698, "b": 4.489, "c": 7.896, "beta": 108}, "sites": [["Ca", "1a", 0, 0, 0], ["Y", "1f", 0, 0.5, 0.5], ["Y", "1g", 0.5, 0, 0.5], ["Po", "2m", 0.2493, 0, 0.7429], ["Po", "2n", 0.2598, 0.5, 0.2519]]}}, "notes_on_the_results": {"notes": ["The values with spin–orbit coupling rest on a further run, with no atom moved. All the others leave it out. In our tests on six compounds, our DFT code and VASP differed by 0.01 eV per atom on average in the coupling's effect on the formation energy. The states at the Fermi level that it has with the coupling are averaged over about 0.1 eV, and the mesh of k-points doesn't resolve so few.", "With a gap as narrow as this crystal's, r²SCAN+rVV10 can put the wrong valley lowest, as it does in Ge.", "The formation energy is relative to fcc Ca, hcp Y (ferromagnetic in r²SCAN+rVV10, unlike the real metal; the moments lower that metal by about 40 meV per Y atom) and simple cubic Po.", "Another structure of this formula, one built by analogy with a form of BaY₂Te₄, in space group Pnma, lies 38 meV per atom above the crystal.", "The relaxed crystal is itself among the listed phases, one built by analogy with a form of CaY₂Te₄.", "No moments survive from a start with parallel spins.", "The band gap is direct, at Γ.", "With spin–orbit coupling it has no gap, as the valence and conduction bands overlap by at least 0.02 eV."]}, "run_times": {"relaxation_and_ground_state": ["The learned potential PET-MAD, first guess at the structure, which DFT may not use (7 atoms): 14 s on 4 vCPUs (Intel Xeon).", "Our DFT code, r²SCAN+rVV10 single point, 3 runs (7 atoms): from 31 s (54 k-points) to 62 s (36 k-points, spin-polarised) on 4 vCPUs (Intel Xeon), summing to 2.5 min.", "Our DFT code, r²SCAN+rVV10 relaxation, 2 runs (7 atoms): 30 s (144 k-points, 3 steps) and 88 s (80 k-points, 13 steps) on 16 vCPUs (Intel Xeon).", "Our DFT code, r²SCAN+rVV10 single point with band energies (7 atoms, 96 k-points, bands at 162 k-points): 20 s on 16 vCPUs (Intel Xeon).", "Our DFT code, r²SCAN+rVV10 single point with band energies (7 atoms, 96 k-points, bands at 5 k-points): 39 s on 4 vCPUs (Intel Xeon).", "Our DFT code, r²SCAN+rVV10+SOC single point with band energies, 2 runs (7 atoms, 54 k-points): 66 s (bands at 12 k-points) and 9.9 min (with a search for the band edges over many further k-points) on 16 vCPUs (Intel Xeon).", "Our DFT code, r²SCAN+rVV10+SOC single point with density of states (7 atoms, 80 k-points, 640-point k-mesh for the density of states): 3.0 min on 16 vCPUs (Intel Xeon).", "Together these used 4.6 vCPU-hours."]}}